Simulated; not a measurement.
{"formula": "La2Rh3Ga5", "space_group": "Ibam", "property": "orbital make-up of the electronic states", "method": {"name": "r²SCAN, with Löwdin's projections of the states", "program": "our DFT code", "known_error": "In our tests on 61 crystals, our DFT code and VASP agreed within 0.05 eV on a centre and 1 point on a share nine times in ten, but another choice of orbitals often changes a share by 10 to 60% of itself, and typically moves a centre by 0.1 eV, or by 0.3 for an early metal's d and 0.7 for a metal's p."}, "notes": ["Our DFT code projects the states on free atoms' orbitals, made orthogonal by Löwdin's method, and our own script averages over energy, so counts and shares are approximate.", "A shell's centre is the mean energy of the middle 80% of its filled states, over all its element's atoms, and its marks are the means around their 10% and 90% points. Its count includes its share of the bonds, so a formally empty shell has one too.", "Energies are from the Fermi level, and states are counted down to −12 eV, or −17 for La 5d, Ga 4s and Ga 4p. A shell may have gaps between its marks, so its centre is a mean and needn't be a level. Weight in a distant band can pull a mark far out, and the centre too.", "Densities of states are of both spins, and are converged to about 5%, except beside narrow peaks and in dips. Those at the Fermi level are averaged over about 0.1 eV, so beside a steep edge they take in its tail.", "The rest of the states lies in shells that aren't named, such as most elements' outer s, or in no orbital, as between the atoms. Most metals' empty p shells aren't projected on, so their neighbours' counts and shares take in part of that weight.", "The d shell of La is wide enough to take in part of the neighbours' states, so its weight in the filled states and at the Fermi level can be too high.", "The f shell of La is empty in the free atom, so its count is mixed in from other states, and its weight in the filled states and at the Fermi level depends much on the projection."], "values": {"filled_shells": {"La 5d": {"electrons_per_atom": 2.1, "centre_eV": -2.48, "lower_mark_eV": -6.7, "upper_mark_eV": -0.4}, "La 4f": {"electrons_per_atom": 0.2, "centre_eV": -1.68, "lower_mark_eV": -4.4, "upper_mark_eV": -0.3}, "Rh 4d": {"electrons_per_atom": 8.3, "centre_eV": -2.38, "lower_mark_eV": -4.0, "upper_mark_eV": -1.1}, "Ga 4s": {"electrons_per_atom": 1.1, "centre_eV": -6.47, "lower_mark_eV": -8.8, "upper_mark_eV": -2.5}, "Ga 4p": {"electrons_per_atom": 2.1, "centre_eV": -2.93, "lower_mark_eV": -8.1, "upper_mark_eV": -0.5}}, "states_at_the_fermi_level_per_eV_per_atom": 0.46, "mean_states_per_eV_per_atom_in_ranges_from_the_fermi_level": {"−1.5 to 0 eV": 0.66, "−0.3 to 0 eV": 0.49, "0 to 0.3 eV": 0.46, "0 to 1.5 eV": 0.45}, "shares_at_the_fermi_level_percent": {"Ga 4p": 36, "La 5d": 26, "Rh 4d": 25, "Ga 4s": 4, "La 4f": 3, "the rest": 6}, "states_at_the_fermi_level_per_eV_per_atom_of_its_element": {"La 5d": 0.59, "La 4f": 0.07, "Rh 4d": 0.39, "Ga 4s": 0.04, "Ga 4p": 0.33}}, "structure": {"cell": {"a": 10.197, "b": 12.787, "c": 5.802}, "sites": [["La", "8j", 0.2257, 0.3635, 0], ["Rh", "4a", 0, 0, 0.25], ["Rh", "8j", 0.0967, 0.6448, 0], ["Ga", "4b", 0.5, 0, 0.25], ["Ga", "8g", 0, 0.2089, 0.25], ["Ga", "8j", 0.1637, 0.0932, 0]], "relaxed_in": "r²SCAN", "starting_structure": "a calculated one from the Alexandria database"}, "ground_state": {"method": "r²SCAN", "program": "our DFT code", "energy_above_hull_meV_per_atom": 0, "magnetic_order": "none"}, "notes_on_the_results": {"notes": ["Within 1.5 eV of the Fermi level the density of states, per eV and atom and averaged over about 0.1 eV, is highest (0.99) at the lower end of that range. Within 1.5 eV of the Fermi level it is lowest (0.32) at +0.40 eV."]}, "run_times": {"this_property": ["Our DFT code, r²SCAN single point with density of states (20 atoms, 7×7×7 k-mesh, 13×13×13 k-mesh for the density of states): 3.6 min on 16 vCPUs (Intel Xeon)."]}}